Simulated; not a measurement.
{"formula": "ScMgZn2", "space_group": "P6_3/mmc", "property": "orbital make-up of the electronic states", "method": {"name": "r²SCAN, with Löwdin's projections of the states", "program": "our DFT code", "known_error": "In our tests on 61 crystals, our DFT code and VASP agreed within 0.05 eV on a centre and 1 point on a share nine times in ten, but another choice of orbitals often changes a share by 10 to 60% of itself, and typically moves a centre by 0.1 eV, or by 0.3 for an early metal's d and 0.7 for a metal's p."}, "notes": ["Our DFT code projects the states on free atoms' orbitals, made orthogonal by Löwdin's method, and our own script averages over energy, so counts and shares are approximate.", "A shell's centre is the mean energy of the middle 80% of its filled states, over all its element's atoms, and its marks are the means around their 10% and 90% points. Its count includes its share of the bonds, so a formally empty shell has one too.", "In our tests against measurement (in arXiv:1505.05245 and arXiv:2007.11150), r²SCAN put the d states of Zn and Cd 1.6 to 3.2 eV too high.", "Energies are from the Fermi level, and states are counted down to −17 eV. A shell may have gaps between its marks, so its centre is a mean and needn't be a level. Weight in a distant band can pull a mark far out, and the centre too.", "Densities of states are of both spins, and are converged to about 5%, except beside narrow peaks and in dips. Those at the Fermi level are averaged over about 0.1 eV, so beside a steep edge they take in its tail.", "The d shell of Sc is wide enough to take in part of the neighbours' states, so its weight in the filled states and at the Fermi level can be too high."], "caution": "Some of these results are doubtful; see the notes after them.", "values": {"filled_shells": {"Sc 3d": {"electrons_per_atom": 2.4, "centre_eV": -1.69, "lower_mark_eV": -4.9, "upper_mark_eV": -0.4}, "Zn 3d": {"electrons_per_atom": 10.0, "centre_eV": -7.63, "lower_mark_eV": -7.9, "upper_mark_eV": -7.3}}, "states_at_the_fermi_level_per_eV_per_atom": 0.34, "mean_states_per_eV_per_atom_in_ranges_from_the_fermi_level": {"−1.5 to 0 eV": 0.47, "−0.3 to 0 eV": 0.29, "0 to 0.3 eV": 0.43, "0 to 1.5 eV": 0.6}, "shares_at_the_fermi_level_percent": {"Sc 3d": 56, "Zn 3d": 1, "the rest": 43}, "states_at_the_fermi_level_per_eV_per_atom_of_its_element": {"Sc 3d": 0.77, "Zn 3d": 0.008}}, "structure": {"cell": {"a": 4.547, "c": 8.066}, "sites": [["Sc", "2c", "1/3", "2/3", 0.25], ["Mg", "2a", 0, 0, 0], ["Zn", "4f", "1/3", "2/3", 0.5954]], "relaxed_in": "r²SCAN", "starting_structure": "a calculated one from the Open Quantum Materials Database"}, "ground_state": {"method": "r²SCAN", "program": "our DFT code", "energy_above_hull_meV_per_atom": 36, "magnetic_order": "none"}, "notes_on_the_results": {"notes": ["Within 1.5 eV of the Fermi level the density of states, per eV and atom and averaged over about 0.1 eV, is highest (1.33) at the upper end of that range. Within 1.5 eV of the Fermi level it is lowest (0.20) at +0.60 eV.", "The rest of the states lies in shells that aren't named, such as most elements' outer s, or in no orbital, as between the atoms. At the Fermi level it is so large that the named shells are a poor description. Most metals' empty p shells aren't projected on, so their neighbours' counts and shares take in part of that weight.", "The remaining notes are on the crystal's structure and ground state.", "The crystal lies 36 meV per atom above another structure of this formula, one from the Materials Project in space group Fm-3m."]}, "run_times": {"this_property": ["Our DFT code, r²SCAN single point with density of states (8 atoms, 405 k-points, 2,312-point k-mesh for the density of states): 56 s on 4 vCPUs (Intel Xeon)."]}}